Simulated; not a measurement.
{"formula": "ZnTaO3F", "space_group": "P-1", "property": "electronic permittivity and Born charges", "method": {"name": "HSE06 perturbation theory, with the ions held, on the structure from r²SCAN", "program": "dft", "known_error": "In our tests of HSE06 on 19 crystals without moments, the electronic permittivity was typically 2% from the measured one, and at worst 35% too low."}, "notes": ["The indices and the reflectance, at normal incidence, hold well below the gap and above the vibrations, and the polarisability is by Clausius and Mossotti's relation. A single permittivity is a mean over directions, and the single index and the reflectance follow from the mean electronic permittivity. The principal indices are listed lowest first, and the birefringence is their spread.", "Tensors have x along a and y in the plane of a and b, and a Born tensor is that of the atom at its site's listed position, with a row for each direction of the field. An element's sites are numbered in the structure's order.", "The structure's stability wasn't tested in HSE06.", "The values leave out spin–orbit coupling.", "The remaining notes are on the crystal's structure and ground state.", "In a wide-gap oxide of Ti, V, Nb, Ta, Mo or W, the gap in r²SCAN is typically 0 to 15% below the measured edge of absorption, by our tests."], "values": {"electronic_permittivity": 3.42, "refractive_index": 1.85, "principal_refractive_indices": [1.78, 1.852, 1.913], "birefringence": 0.133, "reflectance_below_the_gap": 0.089, "electronic_polarisability_Å3_per_formula_unit": 8.15, "electronic_permittivity_tensor": [[3.4, -0.08, 0.07], [-0.08, 3.23, 0.1], [0.07, 0.1, 3.63]], "born_charges_e": [{"site": "Zn", "mean": 2.43, "tensor": [[2.01, -0.08, 0.08], [-0.17, 2.49, 0.11], [0.17, 0.3, 2.78]]}, {"site": "Ta", "mean": 5.58, "tensor": [[6.22, -0.2, 0.15], [-0.11, 5.1, 0.24], [0.06, 0.17, 5.43]]}, {"site": "O1", "mean": -2.16, "tensor": [[-1.35, 0.3, 0.06], [0.41, -3.28, -0.79], [0.03, -0.82, -1.86]]}, {"site": "O2", "mean": -1.89, "tensor": [[-0.96, 0, -0.19], [0.02, -0.95, 0.06], [-0.21, 0.25, -3.75]]}, {"site": "O3", "mean": -2.57, "tensor": [[-4.68, 0.09, -0.12], [0.06, -1.26, 0.47], [-0.06, 0.44, -1.76]]}, {"site": "F", "mean": -1.39, "tensor": [[-1.23, -0.13, 0.02], [-0.21, -2.11, -0.09], [0.01, -0.34, -0.84]]}]}, "structure": {"cell": {"a": 3.788, "b": 6.655, "c": 6.503, "alpha": 69.05, "beta": 88.51, "gamma": 87.3}, "sites": [["Zn", "2i", 0.1253, 0.3488, 0.2076], ["Ta", "2i", 0.2494, 0.1603, 0.7856], ["O", "2i", 0.212, 0.384, 0.9021], ["O", "2i", 0.2431, 0.3097, 0.4955], ["O", "2i", 0.2504, 0.9191, 0.1417], ["F", "2i", 0.2679, 0.8665, 0.739]], "relaxed_in": "r²SCAN", "starting_structure": "a calculated one from the Open Quantum Materials Database"}, "ground_state": {"method": "r²SCAN", "program": "dft", "energy_above_hull_meV_per_atom": 33, "magnetic_order": "none"}, "run_times": {"this_property": ["HSE06 single point (12 atoms, 16 k-points): 7 s on 16 vCPUs (AMD EPYC).", "HSE06 DFPT permittivity and Born charges with their ground state (12 atoms, 16 k-points, further k-points of its own for the field's response): 44 s on 16 vCPUs (AMD EPYC).", "Together these used 14 vCPU-minutes."]}}